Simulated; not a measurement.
{"formula": "RbKTe2", "space_group": "P-62m", "property": "refractive index and optical absorption", "method": {"name": "r²SCAN+rVV10 by independent particles, moved to HSE06's gap, without excitons, local fields, phonons or spin–orbit coupling", "program": "dft", "known_error": "In our tests on 54 crystals with direct gaps over 1.2 eV, it missed the refractive index measured below the gap by 3% on average, while Abbe numbers were about a quarter too high, and absorption near the edge was often only half the measured."}, "notes": ["Local fields, which are strong in a molecule or a molecular ion, would lower the index most along its bonds, and can halve the birefringence. If p, d or f levels of Te form a band edge, spin–orbit coupling mixes them, which can brighten a weak or forbidden transition, though not one that parity forbids, and can shrink the spread between polarisations.", "The onsets share the error of HSE06's gap. In our tests on 150 semiconductors to which it gave 1 to 4 eV, HSE06 missed the measured gap by 0.3 eV on average, and was up to about 1 eV too narrow in ionic ones.", "The remaining notes are on the crystal's structure and ground state.", "Without spin–orbit coupling, a narrow gap in r²SCAN+rVV10 of a compound of Sb, Te, Hg or Tl can be too wide as well as too narrow.", "With spin–orbit coupling a gap in r²SCAN+rVV10 is usually too narrow, so it needn't be nearer the real one than the gap without."], "caution": "Some of these results are doubtful; see the notes after them.", "values": {"refractive_index_at_long_wavelengths": 2.09, "electronic_permittivity": 4.36, "refractive_index_at_589_nm": 2.27, "refractive_index_at_589_nm_by_polarisation": {"across c": 1.91, "along c": 2.85}, "birefringence_at_long_wavelengths": 0.637, "birefringence_at_589_nm": 0.936, "abbe_number": null, "onset_of_direct_absorption_at_1_per_μm_eV": 3.22, "onset_above_band_gap_eV": 2.05, "onset_of_direct_absorption_at_10_per_μm_eV": 3.26, "direct_absorption_at_589_nm_per_μm": 0.28, "efficiency_of_an_ideal_solar_cell_0.5_μm_thick_by_direct_absorption_percent": 4.3}, "structure": {"cell": {"a": 9.664, "c": 6.582}, "sites": [["Rb", "3f", 0.3484, 0, 0], ["K", "3g", 0.6805, 0, 0.5], ["Te", "2e", 0, 0, 0.2136], ["Te", "4h", "1/3", "2/3", 0.2877]], "relaxed_in": "r²SCAN+rVV10", "starting_structure": "a calculated one, made by putting other elements into a structure from the Materials Project or the Crystallography Open Database and relaxing it with the learned potential PET-OMat"}, "ground_state": {"method": "r²SCAN+rVV10", "program": "dft", "energy_above_hull_meV_per_atom": 28, "magnetic_order": "none"}, "notes_on_the_results": {"notes": ["Every transition is moved up by 0.53 eV, which makes the least direct gap 1.71 eV, as in HSE06. The band gap in HSE06 is 1.17 eV, and without phonons nothing is absorbed between the two.", "The transition across r²SCAN+rVV10's least direct gap, at H, is forbidden or nearly so: its Kane energy 2|p|²/m is under 0.01 eV. The first transition at that point whose mean Kane energy is 1 eV or more lies 1.59 eV higher.", "Direct absorption that is under 1 per μm, but can still matter in a thick piece, begins at the least direct gap of 1.71 eV.", "Some polarisation reaches 1 per μm at 3.14 eV, and at 3.73 eV all of them do, a spread of 0.58 eV. By axis, it is first reached at 3.73 eV across c and 3.14 eV along c.", "Up to 9 eV, the mean ε₂, smoothed by 0.1 eV, has peaks of 8.8 at 3.5 eV and 6.7 at 6.6 eV.", "Light of 589 nm lies above the direct gap, so the index there is the real part of a complex one, which we haven't tested and which can change fast with the wavelength. The mean index rises by 0.1759 from 656 to 486 nm, for an Abbe number of 7.2, which doesn't count, since the crystal absorbs at or near those wavelengths.", "Sunlight (AM1.5G) offers 41.4 mA/cm² above the band gap of 1.17 eV, of which a film 500 nm thick on a mirror, with no reflection at its front, absorbs 5.6 by direct transitions. With only the radiative loss of a perfect absorber with that gap, a film's efficiency would be 4.3%. With so indirect a gap a real film also absorbs with a phonon's help, as silicon does, and could be far more efficient.", "Spin–orbit coupling, which is left out, narrows the least direct gap by 0.18 eV, and may move the onsets by as much. The absorption at 589 nm could then be much stronger."]}, "run_times": {"this_property": ["HSE06 single point with band energies (12 atoms, 36 k-points, bands at 2 k-points): 27 s on 32 vCPUs (AMD EPYC).", "r²SCAN+rVV10 single point with independent-particle optics (12 atoms, 96 k-points, 163 bands, k·p interpolation between the k-points): 3.0 min on 4 vCPUs (Intel Xeon).", "r²SCAN+rVV10 single point with independent-particle optics (12 atoms, 96 k-points, 1 k-point for the optics, 23 empty bands): 89 s on 4 vCPUs (Intel Xeon).", "Together these used 32 vCPU-minutes."]}}